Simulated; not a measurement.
{"formula": "Ti3AlC2", "space_group": "P6_3/mmc", "property": "thermal expansion", "method": {"name": "the quasi-harmonic approximation to first order (Grüneisen's relation), by finite displacements in r²SCAN", "program": "The DFT code for the forces and stresses, with our own scripts for the phonons and their sums", "known_error": "In our test of r²SCAN on 24 metals, mostly elements, the mean coefficient near 300 K was typically 10% from the measured one, and nine in ten were within 27%, while along an axis r²SCAN and PBEsol differed by up to 7 × 10⁻⁶/K in seven metals, and by 17 in a layered one."}, "notes": ["The phonons are frozen waves at 2 special wavevectors, in supercells of up to 48 atoms, with the crystal pulled and pushed by up to 0.8%.", "The modes and the stiffness are kept as at 0 K, so above 300 K a real crystal's coefficient usually rises further than these do.", "The full quasi-harmonic approximation, which lets the crystal soften as it swells and here, as a simplification, takes each frequency as a straight line in the strain, is no surer than the first order.", "In our test, a finer set of wavevectors typically moved the Grüneisen parameter of a group of modes by under 0.1, but by up to 0.4, and its mean frequency by up to 6%.", "The listed modes are at the volume of 0 K, and their Grüneisen parameters are for pressure from all sides. A single mode's is less sure than a group's, above all at a low frequency.", "In a metal the axes are much less sure than their mean.", "Left out are defects, melting and other changes of phase, and any anharmonicity beyond the modes' shift with strain.", "A mean coefficient is over the directions, and at one temperature unless a range is named. The bulk moduli are Reuss's bound. Those at 0 and 300 K are the static lattice's at those temperatures' volumes, so they have only the softening that comes from swelling. The modes are grouped by frequency, and their Grüneisen parameters are weighted by heat capacity. Those, the thermal pressures and any compliances are at the volume of 0 K with zero-point motion, and the mean coefficient is the thermal pressure over three times the modulus there.", "Wavevectors q are in the reciprocal axes of the conventional cell."], "structure": {"cell": {"a": 3.069, "c": 18.631}, "sites": [["Ti", "2a", 0, 0, 0], ["Ti", "4f", "1/3", "2/3", 0.1271], ["Al", "2b", 0, 0, 0.25], ["C", "4f", "1/3", "2/3", 0.5694]], "relaxed_in": "r²SCAN", "starting_structure": "a calculated one from the Materials Project"}, "values": {"mean_linear_expansion_at_300_K_1e-6_per_K": 6.5, "expansion_by_axis_at_300_K_1e-6_per_K": {"a": 6.5, "b": 6.5, "c": 6.5}, "thermal_pressure_by_axis_at_300_K_MPa_per_K": {"a": 3.4, "b": 3.4, "c": 2.9}, "compliances_at_0_K_per_TPa": {"S11 + S12": 2.39, "S13": -0.52, "S33": 3.45}, "mean_linear_expansion_by_temperature_1e-6_per_K": {"100 K": 2.2, "200 K": 5.1, "300 K": 6.5, "400 K": 7.3, "500 K": 7.7, "700 K": 8.1, "1000 K": 8.4, "1300 K": 8.5}, "mean_linear_expansion_from_300_to_1000_K_1e-6_per_K": 7.8, "fully_quasi_harmonic_expansion_at_300_K_1e-6_per_K": 6.7, "electrons_part_of_expansion_1e-6_per_K": 0.1, "mean_gruneisen_parameter_at_300_K": 1.3, "mean_frequency_by_third_of_the_modes_cm-1": {"lowest": 212, "middle": 322, "highest": 622}, "gruneisen_parameter_by_third_of_the_modes": {"lowest": 1.4, "middle": 1.4, "highest": 1.0}, "part_of_mean_expansion_by_third_of_the_modes_1e-6_per_K": {"lowest": 2.9, "middle": 2.5, "highest": 1.1}, "thermal_pressure_at_300_K_MPa_per_K": 3.2, "zero_point_swelling_percent_of_volume": 0.65, "volume_at_300_K_Å3_per_atom": 12.79, "density_at_300_K_g_per_cm3": 4.21, "static_bulk_modulus_GPa": 167, "bulk_modulus_at_0_K_GPa": 163, "bulk_modulus_at_300_K_GPa": 161, "heat_capacity_at_constant_pressure_at_300_K_J_per_K_mol_atoms": 19.0, "specific_heat_at_300_K_J_per_g_K": 0.585, "electrons_part_of_heat_capacity_J_per_K_mol_atoms": 0.2, "calculated_wavevectors": [{"at": "q = (1/4, 0, 0)", "percent_of_zone": 50.0, "modes_as_cm-1_and_gruneisen_parameter": [[143, 1.3], [145, 0.8], [150, 1.7], [167, 1.3], [177, 1.4], [183, 1.12], [197, 1.67], [207, 0.98], [218, 2.17], [225, 1.21], [232, 1.43], [233, 1.48], [251, 1.0], [272, 1.4], [280, 1.23], [286, 1.24], [289, 1.15], [291, 1.18], [292, 1.69], [319, 2.1], [334, 1.29], [353, 1.74], [383, 1.15], [388, 1.27], [562, 1.09], [562, 1.08], [612, 1.03], [612, 1.04], [615, 1.01], [615, 1.01], [625, 1.04], [625, 1.04], [634, 1.01], [635, 1.01], [661, 0.98], [661, 0.98]]}, {"at": "q = (1/4, 1/4, 0)", "percent_of_zone": 50.0, "modes_as_cm-1_and_gruneisen_parameter": [[167, 1.3], [168, 1.4], [197, 1.98], [197, 2.05], [249, 1.32], [252, 1.27], [256, 1.67], [260, 1.19], [267, 1.23], [268, 1.48], [270, 1.49], [283, 1.17], [292, 1.31], [294, 1.24], [295, 1.52], [311, 1.04], [321, 1.61], [326, 0.98], [329, 1.91], [331, 1.45], [359, 1.33], [361, 1.35], [366, 1.08], [367, 1.03], [569, 1.1], [569, 1.11], [583, 1.04], [585, 1.04], [626, 1.05], [626, 1.05], [638, 1.0], [638, 1.0], [658, 0.98], [658, 0.98], [677, 1.01], [678, 1.01]]}]}, "measured": ["The measured bulk modulus is 165 GPa, for a composition of Ti₃Al₁.₁C₁.₈, at room temperature, by pulse-echo ultrasound (quoted by Ganguly, thesis, 2006).", "Measured: bulk modulus 165 GPa (295 K).", "Measured: bulk modulus 165 GPa (sound velocities).", "Measured: density 4.25 g/cm³ (hexagonal MAX phase, theoretical density).", "Measured: density 4.25 g/cm³ (hexagonal).", "Measured: density 4.21 g/cm³.", "Measured: linear thermal expansion coefficient 9 10⁻⁶/K (hexagonal, 293 to 1473 K).", "Measured: linear thermal expansion coefficient 8.3 10⁻⁶/K (powder, in the basal plane, 298 to 1073 K, high-temperature X-ray diffraction).", "Measured: linear thermal expansion coefficient 11.1 10⁻⁶/K (powder, along c, 298 to 1073 K, high-temperature X-ray diffraction).", "Measured: linear thermal expansion coefficient 9 10⁻⁶/K (312 MAX phase, polycrystal, dilatometry).", "Measured: linear thermal expansion coefficient 11.1 10⁻⁶/K (312 MAX phase, along c, high-temperature diffraction).", "Measured: linear thermal expansion coefficient 9.2 10⁻⁶/K (average over a and c axes, high-temperature diffraction).", "Measured: linear thermal expansion coefficient 10.2 10⁻⁶/K (312 MAX phase, along c, high-temperature diffraction)."], "ground_state": {"method": "r²SCAN", "program": "dft", "energy_above_hull_meV_per_atom": 0, "magnetic_order": "none"}, "notes_on_the_results": {"notes": ["The wavevectors were chosen by the learned potentials PET-OMAD and PET-MAD, which give 5.5 and 5.9 × 10⁻⁶/K for the mean coefficient, on structures that the potentials relaxed and DFT didn't. In our tests such a set typically missed a denser one's mean coefficient by 1%, and one time in ten by 4%, and an axis by three times as much.", "No mode at these wavevectors has a negative Grüneisen parameter.", "In DFT the crystal has no imaginary mode at the wavevectors that were calculated for these numbers, near the volume that zero-point motion gives it. The electrons are smeared by 0.25 eV, which can hide an instability that comes from states near the Fermi level. The crystal is stable throughout the zone in the learned potentials PET-OMAD, PET-MAD and PET-OMat, on structures that the potentials relaxed and DFT didn't.", "A separate calculation of its harmonic spectrum, by frozen waves, found no imaginary mode at its own wavevectors."]}, "run_times": {"this_property": ["The learned potential PET-OMAD, relaxation, and quasi-harmonic phonons in supercells (12-atom unit cell): 3.6 min on 4 vCPUs (AMD EPYC).", "The learned potential PET-MAD, relaxation, and quasi-harmonic phonons in supercells (12-atom unit cell): 5.0 min on 4 vCPUs (AMD EPYC).", "The learned potential PET-OMat, relaxation, and quasi-harmonic phonons in supercells (12-atom unit cell): 3.0 min on 4 vCPUs (AMD EPYC).", "r²SCAN single point, 14 runs (12 atoms, 588 k-points): 10 to 18 s each on 4 vCPUs (AMD EPYC), summing to 3.1 min.", "r²SCAN single point, 48 runs (48 atoms, 48 k-points): 48 to 85 s each on 16 vCPUs (AMD EPYC), summing to 48 min.", "Together these used 14 vCPU-hours."]}}